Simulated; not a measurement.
{"property": "capture of carriers at a defect's level", "host": "α-Al₂O₃", "formula": "Al2O3", "space_group": "R-3c", "defect": "Ca on a site of Al next to Mg on a site of Al", "symbol": "Ca_Al–Mg_Al", "level": "(+1/0)", "series": ["Capture at the levels of Ca_Al–Mg_Al in α-Al₂O₃", "Capture at the (+1/0) level of Ca_Al in α-Al₂O₃, alone and with a neighbouring defect", "Capture at the (+1/0) level of Mg_Al in α-Al₂O₃, alone and with a neighbouring defect"], "method": "Every value is calculated by DFT, and not measured, in our plane-wave PAW DFT code. Each is under its method's name: the screened hybrid HSE06; DD-r²SCAN, which is r²SCAN with a share of 1/ε∞ = 0.322 of unscreened exact exchange; the middle-range hybrid HISS; or plain r²SCAN, whose gap is too narrow. The cell has 190 sites, on r²SCAN's lattice, with one mean-value k-point and smooth cutoffs centred on 510 eV (HSE06 and HISS) and 540 eV (DD-r²SCAN and r²SCAN). Each charge's start came from a search of many sites, shapes and spins in r²SCAN and HSE06, on an earlier build. HSE06 relaxed those starts. To find two states that a downhill path joins, one charge's structure is then given the other charge and relaxed. Each method relaxed both states at those spins, and followed each along the line through the minima, with closed shells kept unpolarised. Lower electronic states were searched for at both minima's structures, and not at the other points. The points take a looser SCF tolerance than the default, which moved a test's energy by under 0.2 meV. Where the carrier leaves its orbital on the defect, the difference of the two curves is extended as a straight line. Levels have Kumagai and Oba's correction (Phys. Rev. B 89, 195205), and count from that method's own band edges. The ions beyond the cell are added, as a second vibration that a point charge displaces, to the relaxation energies, Huang–Rhys factors, light, barriers and cross-sections. Cross-sections follow Alkauskas, Yan and Van de Walle (Phys. Rev. B 90, 075202), on each method's anharmonic curves. All take HSE06's electron–phonon coupling with the bands within 26 meV of the edge, uncorrected for the cell's charge, and a point charge's Sommerfeld factor at HSE06's harmonic mean mass. That analysis is by our own code. There is no spin–orbit coupling, dispersion term, vibrational entropy or narrowing of the gap by vibrations.", "lab_check": {"result": "This kind missed most of the marks that were set before it was compared with measurements. Only its levels passed. The figures are HSE06's, mostly for Si, Ge and GaN, and no gate oxide or silicon nitride was checked.", "levels": "Passed in HSE06 and DD-r²SCAN, and missed in the other two. 55 of 57 were found, and missed by 0.13 eV on average (10% of the gap), and by up to 0.67. DD-r²SCAN's missed by 0.13, HISS's by 0.18 and r²SCAN's by 0.28. Differences within a host missed by 0.14 eV, which is 90% of their mean size, though those over 0.2 eV had the right sign in 93% of pairs. The only three in oxides (Ga₂O₃ and ZnO) were all about 0.4 eV too shallow (34 to 71% of their depth). HSE06's gaps of GaN and AlN are 8% too narrow, and the other hybrids' 5 to 16% too wide. Oxides' gaps may be further off.", "relaxation_energies": "Missed. 20 were too large by 0.17 eV on average (53% of the measured mean), as an offset and not a factor, and the other hybrids' were larger still. In GaN about 0.07 eV of that comes from how the measured ones are defined. Changes within a host were good to 28%, and those over 0.1 eV had the right sign in 96% of pairs. Ten phonon energies were 37% too low, largely as they leave out the ions beyond the cell.", "light": "Missed. All 16 energies were too low, by 0.45 eV on average (17%; DD-r²SCAN's missed by 12% and HISS's by 11%) and by up to 1.3 in ZnO, though changes over 0.2 eV within a host all had the right sign. Ten widths in GaN were within 11% on average, but their order was unreliable.", "cross_sections": "Missed badly. 30 of 44 got a value. The 16 that release under three times their relaxation energy were off by a median factor of 10, and by up to 10⁵. The other 14 were off by a median factor of about 6,000, and by up to 10¹⁰ or more, nearly all too low, as were all 7 at attractive centres.", "barriers": "Missed. The cross-sections' own had a value for only 11, which missed by 0.02 eV on average, or as much as their size. Of the 16 classical barriers on the curves, 8 were under 0.1 eV, and the rest were 0.12 to 2.3 eV. So a high barrier or a small cross-section here doesn't show that the real capture is slow."}, "known_error": "A random sample, of 69 levels of 25 defects, was repeated in HSE06 in a cell about twice as large, at one k-point. In gaps over 2 eV the levels moved by 0.3% of the gap on average, the relaxation energies by 1.5% of their mean and the barriers by 5% of theirs. In narrower gaps those were 1.3%, 7% and 27%, the last mostly in a few cases. Cross-sections typically moved under twofold, but at worst by over 10⁵ (in Ge). By the later, fuller set of those repeats, about one in nine distances between the minima, and one in seven Huang–Rhys factors, moved by 10% or more. Searching 26 crossings in all coordinates changed their barriers by about 20% of their mean, and lowered 5 by over 0.1 eV. In a small cell, VASP's HSE06 repeated 172 sums of the two relaxation energies to 0.3% of their mean in the wider gaps, and to 0.5% in the narrower. In one more it ended in another electronic state, and was 55% higher. A barrier that rests on an extended curve is rough. Searching 61 defects again, with three times the random moves, found a lower state at 7 of their 183 stable charges (4%).", "definitions": "Q is the mass-weighted distance along the straight line from the higher charge's minimum (x = 0) to the lower's (x = 1). A charge's relaxation energy is its energy at the other's structure above its own minimum. Its phonon energy is from the cell's curvature along Q about that minimum, and its Huang–Rhys factor counts the phonons in its relaxation. A barrier on the curves is the least classical energy at which the two states meet, with the carrier at its band's edge. Tunnelling or a crossing off the line can make a real activation energy far lower, and a repulsive centre's field adds to it. Marcus's is (released − λ)²/4λ, for the mean relaxation energy λ, where the two are within twofold. A capture is inverted if it releases more than the final charge's relaxation energy. Light's energies are vertical ones, between the level and that band's edge. They're given where they lie in the gap and both charges keep the carrier on the defect, and don't show that it glows. A width is at half height, for a Gaussian. It takes one vibration along the line for all those in the cell, and so is narrower than they would give wherever soft and stiff ones both take part. A cross-section is for direct capture by many phonons alone, into one final structure, and is the coefficient over √(3kT/m), with the density-of-states mass. It leaves out capture through excited or hydrogen-like states, other vibrations, Auger capture and light, so a real one can be far larger. The carrier is taken to be in its band, though many oxides trap holes by themselves. A host's atom between the sites, with an empty site beside it, has sometimes just swung aside by about 1 Å, with its bonds whole. A small v is a vacancy.", "notes_with_values_in_HSE06_unless_they_name_another_method": ["Some of these results are doubtful; see the notes after them."], "band_gap_eV": {"HSE06": 8.11, "DD-r²SCAN": 10.15, "HISS": 9.45, "r²SCAN": 7.15}, "level_above_valence_band_eV": {"HSE06": 0.63, "DD-r²SCAN": 1.59, "HISS": 1.04, "r²SCAN": 0.06}, "distance_between_the_minima_u½Å": {"HSE06": 1.72, "DD-r²SCAN": 2.12, "HISS": 2.09, "r²SCAN": 1.27}, "longest_move_of_an_atom_Å": {"HSE06": 0.17, "DD-r²SCAN": 0.19, "HISS": 0.2, "r²SCAN": 0.11}, "part_of_each_relaxation_energy_from_ions_beyond_the_cell_eV": 0.39, "states": [{"charge": 1, "net_spin_μB": 1, "structure_in_HSE06": "One Ca lies 0.39 Å from a 6-fold site of Al, with 6 O at 2.09 to 2.38 Å. One Mg lies on a 6-fold site of Al, with 6 O at 1.88 to 2.21 Å. Those two atoms are 3.36 Å apart. Of the host's other atoms, these have drawn together: O–O from 2.53 to 1.47 Å. Of the host's other atoms, these have drawn apart: Al–O from 1.86 to 2.55 Å.", "relaxation_is_a_rough_one_from_an_extended_curve_in": "HSE06 and r²SCAN", "relaxation_energy_eV": {"HSE06": 1.13, "DD-r²SCAN": 1.46, "HISS": 1.4, "r²SCAN": 0.67}, "phonon_energy_meV": {"HSE06": 52, "DD-r²SCAN": 50, "HISS": 50, "r²SCAN": 37}, "Huang_Rhys_factor": {"HSE06": 18.0, "DD-r²SCAN": 25.0, "HISS": 24.0, "r²SCAN": 11.0}}, {"charge": 0, "net_spin_μB": 0, "structure_in_HSE06": "One Ca lies 0.40 Å from a 6-fold site of Al, with 6 O at 2.08 to 2.42 Å. One Mg lies 0.30 Å from a 6-fold site of Al, with 6 O at 1.88 to 2.20 Å. Those two atoms are 3.35 Å apart. Of the host's other atoms, these have drawn together: O–O from 2.53 to 1.47 Å. Of the host's other atoms, these have drawn apart: Al–O from 1.86 to 2.54 Å.", "relaxation_energy_eV": {"HSE06": 1.69, "DD-r²SCAN": 1.89, "HISS": 1.89, "r²SCAN": 1.07}, "phonon_energy_meV": {"HSE06": 62, "DD-r²SCAN": 56, "HISS": 57, "r²SCAN": 60}, "Huang_Rhys_factor": {"HSE06": 25.0, "DD-r²SCAN": 30.0, "HISS": 30.0, "r²SCAN": 15.0}}], "electron_capture": {"reaction": "Ca_Al–Mg_Al(+1) + e⁻ → Ca_Al–Mg_Al(0)", "centre": "attractive", "energy_released_eV": {"HSE06": 7.48, "DD-r²SCAN": 8.56, "HISS": 8.41, "r²SCAN": 7.09}, "barrier_rests_on_an_extended_curve_in": "r²SCAN", "barrier_on_the_curves_eV": {"HSE06": "over 2.5", "DD-r²SCAN": "over 2.5", "HISS": "over 2.5", "r²SCAN": "over 2.5"}, "Marcus's_barrier_eV": {"HSE06": "over 2.5", "DD-r²SCAN": "over 2.5", "HISS": "over 2.5", "r²SCAN": "over 2.5"}, "emitted_light_eV": {"HSE06": 5.79, "DD-r²SCAN": 6.67, "HISS": 6.52, "r²SCAN": 6.02}, "its_width_at_0_K_eV": {"HSE06": 0.85, "DD-r²SCAN": 0.81, "HISS": 0.82, "r²SCAN": 0.77}, "absorbed_light_that_frees_the_carrier_eV": {"DD-r²SCAN": 10.01}, "doubts_on_the_cross_section": "In HSE06 the capture releases over three times its relaxation energy, where one vibration gives far too little, and other routes usually take over. An attractive centre often captures much faster through its hydrogen-like states.", "direct_multiphonon_cross_section_at_300_K_cm²": {"HSE06": "under 1e-24", "DD-r²SCAN": "under 1e-24", "HISS": "under 1e-24", "r²SCAN": "under 1e-24"}, "in_HSE06": {"coupling_eV_per_u½Å": 0.019, "coupling_taken_at": "Ca_Al–Mg_Al(+1)", "Sommerfeld_factor_at_300_K": 10.0}}, "hole_capture": {"reaction": "Ca_Al–Mg_Al(0) + h⁺ → Ca_Al–Mg_Al(+1)", "centre": "neutral", "energy_released_eV": {"HSE06": 0.63, "DD-r²SCAN": 1.59, "HISS": 1.04, "r²SCAN": 0.06}, "barrier_rests_on_an_extended_curve_in": "HSE06, DD-r²SCAN, HISS and r²SCAN", "barrier_on_the_curves_eV": {"HSE06": 0.07, "DD-r²SCAN": 0.0, "HISS": 0.05}, "Marcus's_barrier_eV": {"HSE06": 0.11, "DD-r²SCAN": 0.0, "HISS": 0.06, "r²SCAN": 0.19}, "emitted_light_eV": {"DD-r²SCAN": 0.13}, "absorbed_light_that_frees_the_carrier_eV": {"HSE06": 2.32, "DD-r²SCAN": 3.48, "HISS": 2.93, "r²SCAN": 1.13}, "direct_multiphonon_cross_section_at_300_K_cm²": {"HSE06": 3.5e-16, "DD-r²SCAN": 3.6e-15, "HISS": 8.8e-16, "r²SCAN": 1.5e-17}, "its_range_among_the_hybrids_in_decades": 1.0, "in_HSE06": {"coupling_eV_per_u½Å": 0.018, "coupling_taken_at": "Ca_Al–Mg_Al(+1)", "Sommerfeld_factor_at_300_K": 1.0, "coefficient_at_300_K_cm³_per_s": 2.8e-09, "cross_section_cm²": {"150 K": 4.3e-16, "450 K": 3.5e-16}, "its_activation_energy_near_300_K_eV": 0.0}}, "agreement_between_methods": {"the_level_lies": {"in the gap's lower half": "HSE06, DD-r²SCAN, HISS and r²SCAN"}, "the_lower_barrier_on_the_curves_is": {"the hole's": "HSE06, DD-r²SCAN, HISS and r²SCAN"}, "the_electron's_capture_is": {"inverted": "HSE06, DD-r²SCAN, HISS and r²SCAN"}, "the_hole's_capture_is": {"not inverted": "HSE06, HISS and r²SCAN", "inverted": "DD-r²SCAN"}, "range_of_λ_among_the_hybrids_as_percent_of_its_mean": 17}, "atoms_in_HSE06": {"orbital_that_takes_the_carrier": "By Löwdin's projections at x = 0.5 and one k-point, which can make like atoms differ, it has 39% on O7 (mostly p) and 35% on O13 (mostly p), and 10% on the half of the atoms that is furthest from the defect.", "bonds_and_near_distances_that_change_most_Å_from_+1_to_0": ["O7–O13 2.15 → 2.38", "O13–Al2 2.158 → 1.994", "O13–Al4 1.959 → 1.806", "O7–Ca1 2.172 → 2.082", "Al2–O12 1.812 → 1.900", "Al3–O14 1.901 → 1.987", "Al1–O7 1.869 → 1.798"], "columns": "atom | place at x = 0, in Å from the defect's middle | move to x = 1, in Å | moments at x = 0 and 1, in μB | Bader charges likewise", "nearest_atoms": ["Ca1 | -0.03 -1.31 -1.04 | -0.08 0.02 0.00 | 0.02 0.00 | 1.57 1.56", "Mg1 | 0.03 1.31 1.04 | 0.00 0.01 0.00 | 0.00 0.00 | 1.75 1.75", "O1 | 0.75 2.94 1.65 | 0.00 0.01 0.00 | 0.00 0.00 | -1.72 -1.72", "O2 | 0.96 -0.27 1.53 | -0.01 0.04 0.05 | 0.01 0.00 | -1.71 -1.72", "O3 | -1.83 1.18 1.68 | 0.00 0.00 0.00 | 0.00 0.00 | -1.71 -1.71", "O4 | -1.01 0.66 -0.59 | 0.00 0.03 0.01 | 0.00 0.00 | -0.91 -0.91", "O5 | -1.09 -3.04 -0.53 | -0.01 -0.02 0.00 | 0.00 0.00 | -1.67 -1.67", "O6 | -0.96 2.13 -0.63 | -0.01 0.03 0.01 | 0.00 0.00 | -0.89 -0.89", "O7 | 2.05 -1.66 -0.51 | -0.16 0.06 -0.02 | 0.39 0.00 | -1.35 -1.67", "O8 | 1.44 1.22 -0.65 | -0.02 0.03 0.00 | 0.00 0.00 | -1.70 -1.71", "O9 | 0.72 -0.14 -2.84 | -0.01 0.01 -0.01 | 0.00 0.00 | -1.69 -1.69", "O10 | -1.55 -1.45 -2.77 | -0.02 -0.01 -0.02 | 0.01 0.00 | -1.68 -1.69", "O11 | 0.74 -2.75 -2.78 | -0.01 0.00 0.00 | 0.00 0.00 | -1.69 -1.69", "Al1 | 2.44 -0.03 0.31 | -0.05 -0.04 -0.04 | 0.01 0.00 | 2.59 2.59", "O12 | 0.66 -2.95 1.58 | 0.03 -0.01 -0.01 | 0.00 0.00 | -1.73 -1.73", "Al2 | 2.33 -2.87 0.88 | 0.07 0.04 -0.12 | 0.01 0.00 | 2.58 2.59", "O13 | 3.85 -2.82 -0.65 | 0.03 -0.07 0.08 | 0.45 0.00 | -1.32 -1.72", "Al3 | 4.75 -1.40 -1.46 | -0.04 -0.08 0.06 | 0.01 0.00 | 2.59 2.59", "Al4 | 4.76 -4.25 0.34 | -0.01 0.03 -0.05 | 0.01 0.00 | 2.59 2.59", "O14 | 5.46 -0.18 -2.74 | 0.00 -0.02 0.01 | 0.00 0.00 | -1.73 -1.72"]}, "curves_in_HSE06": {"columns": "x | Q in u½Å | the cell's energy in eV above its own minimum, of Ca_Al–Mg_Al(+1) | of Ca_Al–Mg_Al(0). Brackets mark a point that the curve leaves out, as one charge's electrons are changing their state there or before it, and a dash one that wasn't obtained.", "points": ["-1.57 | -2.70 | 2.609 | 8.075", "-1.16 | -2.00 | 1.408 | 5.897", "-0.77 | -1.33 | 0.609 | 4.002", "-0.40 | -0.68 | 0.155 | 2.494", "0.00 | 0.00 | 0.000 | 1.294", "0.25 | 0.43 | 0.058 | 0.734", "0.50 | 0.86 | 0.217 | 0.329", "0.75 | 1.29 | 0.435 | 0.083", "1.00 | 1.72 | (0.600) | 0.000", "1.33 | 2.28 | (0.778) | 0.145", "1.66 | 2.86 | (1.235) | 0.608", "1.99 | 3.43 | (2.025) | 1.409", "2.34 | 4.03 | – | 2.612"]}, "host_crystal": {"primitive_cell_Å": ["-4.7596 0.0000 0.0000", "2.3798 -4.1219 0.0000", "-2.3798 1.3740 4.3321"], "supercell_matrix": [[-2, -3, -1], [0, 2, -1], [3, 0, -1]], "nearest_image_Å": 12.7, "means_over_directions_in_r²SCAN": {"optical_permittivity": 3.1, "static_permittivity": 10.1, "mean_longitudinal_optical_phonon_meV": 108}, "masses_of_one_band_and_valley_in_HSE06": {"electron": {"density_of_states": 0.38, "harmonic_mean": 0.38}, "hole": {"density_of_states": 2.1, "harmonic_mean": 0.9}}}, "notes_on_the_results": {"notes_with_values_in_HSE06_unless_they_name_another_method": ["The search for starts, in HSE06 or r²SCAN, met a state well under its own lowest Ca_Al–Mg_Al(+1), at this charge or another, in which the host had rearranged further or another defect had formed. That state wasn't taken as a start.", "In r²SCAN the search's lowest Ca_Al–Mg_Al(+1) had a net spin of 3 μB, but that method's values here are at HSE06's spin.", "In r²SCAN the search's lowest Ca_Al–Mg_Al(0) had a net spin of 2 μB, but that method's values here are at HSE06's spin.", "In DD-r²SCAN and HISS the carrier changes its orbital on the defect between the minima. The curves keep to one orbital, so barriers beyond that change are less sure."]}, "run_times": ["HSE06 relaxation and search for lower electronic states in our DFT code, 3 runs (190 atoms): 22 to 27 s each on one H100.", "HSE06 in our DFT code: both charges' relaxations, the points of both curves, and the searches for lower electronic states (190 atoms): 219 s on one H100.", "HSE06 relaxation of the perfect supercell, and band edges in the primitive cell, in our DFT code (190 atoms): 22 s on one H200.", "HSE06 electron–phonon couplings with the band edges in our DFT code (190 atoms): 109 s on one H100.", "DD-r²SCAN in our DFT code: both charges' relaxations, the points of both curves, and the searches for lower electronic states (190 atoms): 281 s on one H100.", "DD-r²SCAN relaxation of the perfect supercell, and band edges in the primitive cell, in our DFT code (190 atoms): 14 s on one H200.", "HISS in our DFT code: both charges' relaxations, the points of both curves, and the searches for lower electronic states (190 atoms): 226 s on one H100.", "HISS relaxation of the perfect supercell, and band edges in the primitive cell, in our DFT code (190 atoms): 28 s on one H200.", "r²SCAN in our DFT code: both charges' relaxations, the points of both curves, and the searches for lower electronic states (190 atoms): 960 s on 32 vCPUs (AMD EPYC 9755).", "r²SCAN relaxation of the perfect supercell, and band edges in the primitive cell, in our DFT code (190 atoms): 12 s on 32 vCPUs (AMD EPYC)."]}